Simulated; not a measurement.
{"formula": "Hf2Ti4In3", "space_group": "C2/m", "property": "plasma frequency and Fermi velocity", "method": {"name": "r²SCAN", "program": "The DFT code and BoltzTraP2 26.3.1", "known_error": "In our tests on 28 metals, its plasma frequencies missed the measured ones by 13% in the median and were mostly too high, most of all in the magnets Fe and FeSn, at 1.7 and 2.6 times the measured."}, "notes": ["BoltzTraP2 interpolated the bands from 2211 irreducible k-points. The sums over the Fermi surface are at 300 K, without spin–orbit coupling, averaged over magnetic domains. The plasma frequency is Drude's, unscreened. All electrons are taken to have one mean free path λ, which isn't calculated. Correlations that make electrons heavier are left out.", "These are the figures of the magnetic order that is given, and can change much with that order.", "The remaining notes are on the crystal's structure and ground state.", "r²SCAN can give a metal moments that are too large, or that the real one lacks, and can choose the wrong order."], "caution": "The crystal's structure or ground state is in some doubt; see the notes after the results.", "structure": {"cell": {"a": 15.002, "b": 3.236, "c": 7.922, "beta": 111.78}, "sites": [["Hf", "4i", 0.3343, 0, 0.0011], ["Ti", "4i", 0.1987, 0, 0.3355], ["Ti", "4i", 0.4619, 0, 0.6689], ["In", "2a", 0, 0, 0], ["In", "4i", 0.1358, 0, 0.6564]], "relaxed_in": "r²SCAN", "starting_structure": "a calculated one from the Alexandria database"}, "values": {"plasma_frequency_eV": 1.68, "rms_fermi_velocity_1e5_m_per_s": 2.19, "resistivity_times_mean_free_path_1e-16_ohm_m2": 42.4, "lowest_plasma_frequency_eV": 1.35, "highest_plasma_frequency_eV": 2.02, "resistivity_times_mean_free_path_along_best_axis_1e-16_ohm_m2": 33.0, "resistivity_times_mean_free_path_along_worst_axis_1e-16_ohm_m2": 58.1}, "ground_state": {"method": "r²SCAN", "program": "dft", "energy_above_hull_meV_per_atom": 27, "magnetic_order": "antiferromagnetic"}, "notes_on_the_results": {"notes": ["The plasma frequency is 2.02 eV along b, 1.61 at 14° from a and 1.35 at 14° from the normal to the ab plane, with a root mean square of 1.68. On their own k-mesh, these sums have 0.45 states per eV and atom at the Fermi level.", "The resistivity times λ is 33.0 × 10⁻¹⁶ Ω m² along b, 42.9 at 12° from a and 58.1 at 12° from the normal to the ab plane, with a harmonic mean of 42.4.", "The remaining notes are on the crystal's structure and ground state.", "In its magnetic order, a distortion strains the crystal by up to 0.4% and shifts atoms by up to 0.01 Å, which is averaged out in the structure that is given."]}, "run_times": {"this_property": ["r²SCAN single point with band energies, 11 runs (18 atoms, 384 k-points, spin-polarised): from 1.9 min (bands at 106 k-points) to 4.5 min (bands at 320 k-points) on 16 vCPUs, summing to 37 min.", "BoltzTraP2, band interpolation and Boltzmann transport, 4 runs (18 atoms, 20 bands): from 4 s (106 irreducible k-points) to 24 s (2,211 irreducible k-points) on 4 vCPUs (Intel Xeon), summing to 38 s.", "Together these used 9.9 vCPU-hours."]}}